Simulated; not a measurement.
{"series": "Permittivity and gap: perovskite BaTiO₃ with 1 Na for Ba and 1 M for Ti in 8 formula units, with its cations in a quasi-random order, stress-free", "what_changes": "M", "about": "These values are gathered from the members' own records, and the series may have further members that aren't given here. A pair of members is compared in the methods that have both. The methods disagree on it if two put it in opposite orders, each by more than any stated margin, and it's otherwise too close to tell if one is within that margin. Signs are counted likewise. A percentage is null where the mean size is within the margin. Agreement between methods doesn't show that they're right.", "quantities": [{"quantity": "1000 over the mean static permittivity", "methods_and_checks": ["DFT in VASP at 0 K, in small ordered cells, from structures that the learned potential PET-MAD proposed. Each functional has its own relaxations. A ferroelectric cell's permittivity is that of one frozen domain. So a dopant or strain that makes it more polar can lower it here, and yet raise it at room temperature, by bringing the Curie point nearer. No such permittivity has a check against measurements. Of the checks against measurements that bear on such cells, r²SCAN+rVV10 passed 2 and missed 3, as the members' records say. It missed the check of changes with doping and alloying. A doped cell is one arrangement in one shape of cell, either of which can decide the sign of a change."], "members": [{"member": "Nb", "note": "By formal charges, its ions' shifts give a polarisation in µC/cm² of 21.5 in r²SCAN+rVV10, 21.1 in PBEsol and 17.6 in the LDA. Its own record lists a doubt.", "r²SCAN+rVV10": 14.1, "PBEsol": 14.0, "LDA": 12.5}, {"member": "Ta", "note": "By formal charges, its ions' shifts give a polarisation in µC/cm² of 21.2 in r²SCAN+rVV10, 20.9 in PBEsol and 17.3 in the LDA. Its own record lists a doubt.", "r²SCAN+rVV10": 18.1, "PBEsol": 16.8, "LDA": 13.2}], "agreement": {"margin": 0.4, "all methods": {"on_each_member's_sign": {"agree": 2, "disagree": 0}, "on_each_pair's_order": {"agree": 1, "disagree": 0}}, "PBEsol against r²SCAN+rVV10": {"on_each_member's_sign": {"agree": 2, "disagree": 0}, "on_each_pair's_order": {"agree": 1, "disagree": 0}, "mean_difference": -0.7, "mean_absolute_difference_as_percent_of_the_mean_size": 4.3, "mean_absolute_difference_in_changes_between_members_as_percent_of_their_mean_size": 30.0}, "LDA against r²SCAN+rVV10": {"on_each_member's_sign": {"agree": 2, "disagree": 0}, "on_each_pair's_order": {"agree": 1, "disagree": 0}, "mean_difference": -3.25, "mean_absolute_difference_as_percent_of_the_mean_size": 20.2, "mean_absolute_difference_in_changes_between_members_as_percent_of_their_mean_size": 82.5}}}, {"quantity": "the permittivity between fields of ±1 MV/cm along the most polarisable axis", "methods_and_checks": ["DFT in VASP at 0 K, in small ordered cells, from structures that the learned potential PET-MAD proposed. Each functional has its own relaxations. Of the checks against measurements that bear on such cells, r²SCAN+rVV10 passed none and missed 1, as the members' records say. A doped cell is one arrangement in one shape of cell, either of which can decide the sign of a change."], "members": [{"member": "Nb", "note": "The field switches it in the LDA. Its own record lists a doubt.", "r²SCAN+rVV10": 71.5, "PBEsol": 74.6, "LDA": 250.0}, {"member": "Ta", "note": "The field switches it in the LDA. Its own record lists a doubt.", "r²SCAN+rVV10": 58.7, "PBEsol": 68.0, "LDA": 240.0}], "agreement": {"margin": 2.1, "all methods": {"on_each_member's_sign": {"agree": 2, "disagree": 0}, "on_each_pair's_order": {"agree": 1, "disagree": 0}}, "PBEsol against r²SCAN+rVV10": {"on_each_member's_sign": {"agree": 2, "disagree": 0}, "on_each_pair's_order": {"agree": 1, "disagree": 0}, "mean_difference": 6.2, "mean_absolute_difference_as_percent_of_the_mean_size": 9.5, "mean_absolute_difference_in_changes_between_members_as_percent_of_their_mean_size": 48.4}, "LDA against r²SCAN+rVV10": {"on_each_member's_sign": {"agree": 2, "disagree": 0}, "on_each_pair's_order": {"agree": 1, "disagree": 0}, "mean_difference": 180.0, "mean_absolute_difference_as_percent_of_the_mean_size": 276.3, "mean_absolute_difference_in_changes_between_members_as_percent_of_their_mean_size": 21.9}}}, {"quantity": "the gap, in eV", "methods_and_checks": ["DFT in VASP at 0 K, in small ordered cells, from structures that the learned potential PET-MAD proposed. Each functional has its own relaxations, but for the hybrids and any G₀W₀, which are on the r²SCAN+rVV10 structures. Of the checks against measurements that bear on such cells, HSE06 passed 1 and missed none, as the members' records say. A doped cell is one arrangement in one shape of cell, either of which can decide the sign of a change."], "members": [{"member": "Nb", "note": "Its own record lists a doubt.", "r²SCAN+rVV10": 2.52, "PBEsol": 2.12, "LDA": 2.0, "HSE06": 3.59, "dielectric-dependent hybrid": 3.63}, {"member": "Ta", "note": "Its own record lists a doubt.", "r²SCAN+rVV10": 2.64, "PBEsol": 2.23, "LDA": 2.09, "HSE06": 3.74, "dielectric-dependent hybrid": 3.79}], "agreement": {"margin": 0.02, "all methods": {"on_each_member's_sign": {"agree": 2, "disagree": 0}, "on_each_pair's_order": {"agree": 1, "disagree": 0}}, "PBEsol against r²SCAN+rVV10": {"on_each_member's_sign": {"agree": 2, "disagree": 0}, "on_each_pair's_order": {"agree": 1, "disagree": 0}, "mean_difference": -0.405, "mean_absolute_difference_as_percent_of_the_mean_size": 15.7, "mean_absolute_difference_in_changes_between_members_as_percent_of_their_mean_size": 8.3}, "LDA against r²SCAN+rVV10": {"on_each_member's_sign": {"agree": 2, "disagree": 0}, "on_each_pair's_order": {"agree": 1, "disagree": 0}, "mean_difference": -0.535, "mean_absolute_difference_as_percent_of_the_mean_size": 20.7, "mean_absolute_difference_in_changes_between_members_as_percent_of_their_mean_size": 25.0}, "HSE06 against r²SCAN+rVV10": {"on_each_member's_sign": {"agree": 2, "disagree": 0}, "on_each_pair's_order": {"agree": 1, "disagree": 0}, "mean_difference": 1.08, "mean_absolute_difference_as_percent_of_the_mean_size": 42.1, "mean_absolute_difference_in_changes_between_members_as_percent_of_their_mean_size": 25.0}, "dielectric-dependent hybrid against r²SCAN+rVV10": {"on_each_member's_sign": {"agree": 2, "disagree": 0}, "on_each_pair's_order": {"agree": 1, "disagree": 0}, "mean_difference": 1.13, "mean_absolute_difference_as_percent_of_the_mean_size": 43.8, "mean_absolute_difference_in_changes_between_members_as_percent_of_their_mean_size": 33.3}}}]}